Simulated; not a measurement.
{"formula": "MoNi6Ga", "space_group": "P4/mmm", "property": "plasma frequency and Fermi velocity", "method": {"name": "r²SCAN", "program": "The DFT code and BoltzTraP2 26.3.1", "known_error": "In our tests on 28 metals, its plasma frequencies missed the measured ones by 13% in the median and were mostly too high, most of all in the magnets Fe and FeSn, at 1.7 and 2.6 times the measured."}, "notes": ["BoltzTraP2 interpolated the bands from 500 irreducible k-points. The sums over the Fermi surface are at 300 K, without spin–orbit coupling. The plasma frequency is Drude's, unscreened. All electrons are taken to have one mean free path λ, which isn't calculated. Correlations that make electrons heavier are left out."], "structure": {"cell": {"a": 3.563, "c": 7.125}, "sites": [["Mo", "1a", 0, 0, 0], ["Ni", "1c", 0.5, 0.5, 0], ["Ni", "1d", 0.5, 0.5, 0.5], ["Ni", "4i", 0, 0.5, 0.2493], ["Ga", "1b", 0, 0, 0.5]], "relaxed_in": "r²SCAN", "starting_structure": "a calculated one from the Alexandria database"}, "values": {"plasma_frequency_eV": 2.81, "rms_fermi_velocity_1e5_m_per_s": 1.98, "resistivity_times_mean_free_path_1e-16_ohm_m2": 15.0, "lowest_plasma_frequency_eV": 2.31, "highest_plasma_frequency_eV": 3.02, "resistivity_times_mean_free_path_along_best_axis_1e-16_ohm_m2": 12.3, "resistivity_times_mean_free_path_along_worst_axis_1e-16_ohm_m2": 26.8}, "ground_state": {"method": "r²SCAN", "program": "dft", "energy_above_hull_meV_per_atom": 21, "magnetic_order": "none"}, "notes_on_the_results": {"notes": ["The plasma frequency is 3.02 eV in the ab plane and 2.31 along c, with a root mean square of 2.81. On their own k-mesh, these sums have 0.87 states per eV and atom at the Fermi level.", "The resistivity times λ is 12.3 × 10⁻¹⁶ Ω m² in the ab plane and 26.8 along c, with a harmonic mean of 15.0."]}, "run_times": {"this_property": ["r²SCAN single point with band energies, 2 runs (8 atoms, 486 k-points): 14 s (bands at 90 k-points) and 20 s (bands at 216 k-points) on 4 vCPUs (AMD EPYC).", "r²SCAN single point with band energies, 3 runs (8 atoms, 486 k-points): from 8 s (bands at 500 k-points) to 11 s (bands at 320 k-points) on 16 vCPUs (AMD EPYC), summing to 29 s.", "BoltzTraP2, band interpolation and Boltzmann transport, 3 runs (8 atoms): from 3 s (9 bands, 90 irreducible k-points) to 5 s (10 bands, 500 irreducible k-points) on 4 vCPUs (AMD EPYC), summing to 12 s.", "Together these used 11 vCPU-minutes."]}}